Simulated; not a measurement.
{"formula": "Na2LaAcS4", "space_group": "P2/m", "property": "relaxed structure and formation energy", "method": {"name": "r²SCAN+rVV10", "program": "dft", "known_error": "On compounds with a large volume per atom in our tests, it missed measured formation enthalpies by 0.06 eV per atom and volumes by 1.7% on average."}, "notes": ["A learned potential took the relaxation's first steps, and DFT finished it. No distortion of lower symmetry was looked for, except any that an order of spins or orbitals brings, so the crystal may be unstable against one.", "The values with spin–orbit coupling rest on a further run, with no atom moved. All the others leave it out.", "The hull is built from a list of measured and predicted phases of these elements, in the same method. Most of those were relaxed by a learned potential and then loosely by DFT, which in a few left the potential's cell as it was.", "A label such as Na1 counts that element's sites, in the structure's order.", "The formation energy is relative to bcc Na, double hcp La, fcc Ac and orthorhombic S₈.", "Our list of phases has no other structure of this formula, so none was compared.", "Actinium has no stable isotope, so this crystal is radioactive.", "The gap in r²SCAN+rVV10 is typically 20 to 30% too narrow, by our tests."], "structure": {"cell": {"a": 7.019, "b": 4.277, "c": 7.413, "beta": 110.63}, "sites": [["Na", "1a", 0, 0, 0], ["Na", "1f", 0, 0.5, 0.5], ["La", "1e", 0.5, 0.5, 0], ["Ac", "1g", 0.5, 0, 0.5], ["S", "2m", 0.2595, 0, 0.7595], ["S", "2n", 0.2558, 0.5, 0.2449]], "relaxed_in": "r²SCAN+rVV10", "before_relaxation": {"source": "a calculated one from the Alexandria database", "space_group": "P2/m", "cell": {"a": 7.118, "b": 4.302, "c": 7.454, "beta": 110.42}, "sites": [["Na", "1a", 0, 0, 0], ["Na", "1f", 0, 0.5, 0.5], ["La", "1e", 0.5, 0.5, 0], ["Ac", "1g", 0.5, 0, 0.5], ["S", "2m", 0.2649, 0, 0.7614], ["S", "2n", 0.261, 0.5, 0.2468]]}}, "values": {"formation_energy_eV_per_atom": -2.114, "energy_above_hull_meV_per_atom": 7, "cohesive_energy_eV_per_atom": 4.94, "band_gap_eV": 2.91, "gap_is_direct": false, "least_direct_gap_eV": 2.97, "density_g_per_cm3": 4.31, "volume_Å3_per_atom": 26.03, "magnetic_order": "none", "formation_energy_with_spin_orbit_eV_per_atom": -2.114, "band_gap_with_spin_orbit_eV": 2.87, "least_direct_gap_with_spin_orbit_eV": 2.96, "dimensions_of_bonding": 3, "is_polar": false, "nearest_neighbours_Å": {"La–S": 2.9, "Na–S": 2.96, "Ac–S": 2.97}, "neighbours": {"Na1": "6 S (2 at 2.96 and 4 at 2.97 Å) [NaS₆ octahedron]", "Na2": "6 S (4 at 3.02 and 2 at 3.03 Å) [NaS₆ octahedron]", "La": "6 S (2 at 2.90 and 4 at 2.91 Å) [LaS₆ octahedron, angles 85 to 95°]", "Ac": "6 S at 2.97 Å [AcS₆ octahedron, angles 85 to 95°]", "S1": "2 La at 2.91 Å, 3 Na (1 at 2.96 and 2 at 3.02 Å) and 1 Ac at 2.97 Å", "S2": "1 La at 2.90 Å, 3 Na (2 at 2.97 and 1 at 3.03 Å) and 2 Ac at 2.97 Å"}, "lowest_mixture_of_other_formulas": [{"formula": "NaAcS2", "space_group": "I4_1/amd", "share_of_atoms": 0.5, "formation_energy_eV_per_atom": -2.11, "structure_is_by_analogy": true}, {"formula": "NaLaS2", "space_group": "R-3m", "share_of_atoms": 0.5, "formation_energy_eV_per_atom": -2.132, "structure_is_from": "the Materials Project"}], "energy_above_that_mixture_meV_per_atom": 7}, "notes_on_the_results": {"notes": ["Through its 6 S, Na1 shares edges with 6 Na, 4 La and 2 Ac, and corners with 6 Ac. Through its 6 S, Na2 shares edges with 6 Na, 2 La and 4 Ac, and corners with 6 La. Through its 6 S, La shares edges with 6 Na, 2 La and 4 Ac, and corners with 6 Na. Through its 6 S, Ac shares edges with 6 Na, 4 La and 2 Ac, and corners with 6 Na.", "No moments survive from a start with parallel spins.", "The band gap is indirect, from a point near k = (0.06, 0.15, −0.06) to the zone-boundary point k = (0.5, 0.5, −0.5). The least direct gap lies at Γ. Here k is in the reciprocal axes of the conventional cell."]}, "run_times": {"relaxation_and_ground_state": ["The learned potential PET-MAD, first guess at the structure, which DFT may not use (8 atoms): 13 s on 4 vCPUs (AMD EPYC).", "r²SCAN+rVV10 single point, 3 runs (8 atoms): from 17 s (32 k-points) to 61 s (48 k-points, spin-polarised) on 4 vCPUs (Intel Xeon), summing to 1.7 min.", "r²SCAN+rVV10 relaxation (8 atoms, 48 k-points, 6 steps): 1.8 min on 4 vCPUs (Intel Xeon).", "r²SCAN+rVV10 single point with band energies (8 atoms, 48 k-points, bands at 109 k-points): 8 s on 16 vCPUs (AMD EPYC).", "r²SCAN+rVV10 single point with band energies (8 atoms, 48 k-points, bands at 47 k-points): 28 s on 4 vCPUs (Intel Xeon).", "r²SCAN+rVV10+SOC single point with band energies (8 atoms, 32 k-points, bands at 14 k-points): 26 s on 16 vCPUs (Intel Xeon).", "Together these used 26 vCPU-minutes."]}}